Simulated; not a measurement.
{"formula": "ScNi2B", "space_group": "P6_222", "property": "plasma frequency and Fermi velocity", "method": {"name": "r²SCAN", "program": "The DFT code and BoltzTraP2 26.3.1", "known_error": "In our tests on 28 metals, its plasma frequencies missed the measured ones by 13% in the median and were mostly too high, most of all in the magnets Fe and FeSn, at 1.7 and 2.6 times the measured."}, "notes": ["BoltzTraP2 interpolated the bands from 750 irreducible k-points. The sums over the Fermi surface are at 300 K, without spin–orbit coupling. The plasma frequency is Drude's, unscreened. All electrons are taken to have one mean free path λ, which isn't calculated. Correlations that make electrons heavier are left out."], "caution": "Some of these results are doubtful; see the notes after them.", "values": {"plasma_frequency_eV": 1.23, "rms_fermi_velocity_1e5_m_per_s": 1.95, "resistivity_times_mean_free_path_1e-16_ohm_m2": 71.5, "lowest_plasma_frequency_eV": 1.04, "highest_plasma_frequency_eV": 1.55, "resistivity_times_mean_free_path_along_best_axis_1e-16_ohm_m2": 54.4, "resistivity_times_mean_free_path_along_worst_axis_1e-16_ohm_m2": 84.8}, "structure": {"cell": {"a": 4.847, "c": 7.1}, "sites": [["Sc", "3c", 0.5, 0, 0], ["Ni", "6i", 0.1428, 0.2856, 0], ["B", "3d", 0.5, 0, 0.5]], "relaxed_in": "r²SCAN", "starting_structure": "a calculated one from the Alexandria database"}, "ground_state": {"method": "r²SCAN", "program": "dft", "energy_above_hull_meV_per_atom": 32, "magnetic_order": "none"}, "notes_on_the_results": {"notes": ["The plasma frequency is 1.04 eV in the ab plane and 1.55 along c, with a root mean square of 1.23. On their own k-mesh, these sums have 0.18 states per eV and atom at the Fermi level.", "The resistivity times λ is 84.8 × 10⁻¹⁶ Ω m² in the ab plane and 54.4 along c, with a harmonic mean of 71.5.", "In this method it has few carriers, whose number rests on a slight overlap of the bands, so these figures are only rough.", "The remaining notes are on the crystal's structure and ground state.", "The ground state's bands, in r²SCAN, touch or overlap only slightly, and that functional can close a real gap."]}, "run_times": {"this_property": ["r²SCAN single point with band energies (12 atoms, 384 k-points, bands at 56 k-points): 24 s on 4 vCPUs (AMD EPYC).", "r²SCAN single point with band energies, 6 runs (12 atoms, 384 k-points): from 12 s (bands at 144 k-points) to 57 s (bands at 280 k-points) on 16 vCPUs, summing to 2.8 min.", "BoltzTraP2, band interpolation and Boltzmann transport, 4 runs (12 atoms, 7 bands): from 3 s (56 irreducible k-points) to 7 s (750 irreducible k-points) on 4 vCPUs (AMD EPYC), summing to 16 s.", "Together these used 47 vCPU-minutes."]}}